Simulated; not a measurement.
{"formula": "CdZnTe2", "space_group": "I-42d", "property": "point defect", "of": {"defect": "Li on Cd's site"}, "method": {"name": "r²SCAN+rVV10 supercell at one k-point, searched from several starting structures in PBEsol, corrected for its size, and set against HSE06's band edges", "program": "VASP 6.6.1, with our DFT code for the band edges and the permittivity, and pydefect 0.10.1 for the correction", "known_error": "Twenty-four acceptors' levels were 0.26 eV from measured ones on average, and mostly too deep; formation energies were 0.5 eV off for Schottky and Frenkel pairs, nearly all in halides, and a like calculation of neutral oxygen vacancies was 0.8 eV off."}, "notes": ["Charges from +1 to −1 were calculated, in a supercell of 48 atoms whose images lie 11.8 Å apart. There, at one mean-value k-point, away from Γ, VASP relaxed six defect structures with PBEsol, and then, with r²SCAN+rVV10, the best at each charge that the defect held. A relaxation stops, often at its first step in the second functional, once it is predicted to gain under 4 meV more in the first or 8 meV in the second, and that gain is counted. One that runs out of steps may have up to 50 meV left. The size correction (after Kumagai and Oba) uses a static permittivity of 10.4 to 10.6 by axis.", "Only the nearest neighbours are listed, so longer bonds may be left out.", "The remaining notes are on the crystal's structure and ground state.", "Only estimates put some other structures of this formula higher, so one may still be lower. They rest partly on a stored DFT result in VASP's r²SCAN+rVV10, shifted by a fit to the scale of our DFT code's r²SCAN+rVV10, and partly on a structure that a learned potential relaxed, and DFT didn't.", "The gap in r²SCAN+rVV10 is typically 20 to 30% too narrow, by our tests.", "With spin–orbit coupling a gap in r²SCAN+rVV10 is usually too narrow, so it needn't be nearer the real one than the gap without."], "structure": {"cell": {"a": 6.321, "c": 12.476}, "sites": [["Cd", "4a", 0, 0, 0], ["Zn", "4b", 0, 0, 0.5], ["Te", "8d", 0.2745, 0.25, 0.125]], "relaxed_in": "r²SCAN+rVV10", "starting_structure": "a calculated one from the Materials Project"}, "values": {"host_band_gap_eV": 1.88, "stable_charges": [0, -1], "transition_levels": [{"charges": "0/-1", "above_valence_band_eV": 0.05, "below_conduction_band_eV": 1.83, "kind": "shallow acceptor"}], "formation_energy_with_fermi_level_at_valence_band_top_eV": {"0": 0.87, "-1": 0.92}, "formation_energy_with_fermi_level_in_mid_gap_eV": -0.02, "growth_for_these_energies": {"favours_the_defect": "most", "chemical_potentials_from_elements_at_0_K_eV": {"Li": -1.77, "Cd": -1.03}, "in_equilibrium_with": ["elemental Te", "solid ZnTe from the Materials Project", "solid Li₂Te from the Materials Project"]}}, "ground_state": {"method": "r²SCAN+rVV10", "program": "our DFT code", "energy_above_hull_meV_per_atom": 4, "magnetic_order": "none"}, "notes_on_the_results": {"notes": ["Aligned by the mean electrostatic potential, HSE06's valence-band top lies 0.24 eV below r²SCAN+rVV10's, and its conduction-band bottom 0.20 eV above r²SCAN+rVV10's, whose gap is 1.44 eV with the supercell's settings. These values leave out spin–orbit coupling, which narrows the ground state's gap by 0.26 eV. Unless it is said below, a deep level stays put while those edges move, so its depth changes by that edge's shift.", "The level (0/−1) is shallow: no deeper state of its hole was found by a search that began in PBEsol, and a hydrogen-like model with a calculated band mass of 0.43 free-electron masses binds it by roughly 0.053 eV.", "At a charge of −1, it has 4 Te at 2.72 Å, where Cd had 4 Te at 2.82 Å.", "These energies put the crystal 4 meV per atom above its competing phases of other formulas, which is within the functional's error, so it is taken as level with them, which narrows the chemical potentials' range or fixes them.", "With the Fermi level less than 0.96 eV below the conduction-band bottom its energy is below zero, so it would form until it had pushed the Fermi level back."]}, "run_times": {"this_property": ["Our DFT code, r²SCAN single point, 2 runs (8 atoms): 7 s (36 k-points) and 10 s (147 k-points) on 4 vCPUs (AMD EPYC).", "Our DFT code, r²SCAN single point with band energies, 3 runs (8 atoms): from 8 s (36 k-points, bands at 3 k-points) to 14 s (36 k-points, bands at 39 k-points) on 4 vCPUs, summing to 34 s.", "Our DFT code, HSE06 single point (8 atoms, 75 k-points): 38 s on 16 vCPUs (AMD EPYC).", "Our DFT code, r²SCAN DFPT Γ-point phonons, permittivity and Born charges with their ground state (8 atoms, 5×5×5 k-mesh, 7×7×7 k-mesh for the density and further k-points of its own for the field's response): 1.8 min on 16 vCPUs (AMD EPYC).", "pydefect, finite-size charge corrections, 5 runs: 2 s each on 4 vCPUs (Intel Xeon), summing to 10 s.", "Its runs, timed or not, include those on the perfect crystal, and any on an element, but not those behind its hull of competing phases."]}}